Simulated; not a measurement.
{"formula": "LaFe5Al7", "space_group": "Imm2", "property": "magnetic ground state among collinear orders", "method": {"name": "r²SCAN", "program": "dft", "known_error": "On metals of V to Ni other than oxides and halides in our tests, it told rightly whether a magnet has a net moment or is an antiferromagnet in 82 of 96, made strong magnets' net moments 14% too large on average, and gave moments to 13 of 22 that have no magnetic order. Its competing phases and elements may have used any of our builds. Put on one zero, their energies agreed within 0.13 meV per atom in nine of ten, but about one magnetic run in fifty ended in another state."}, "notes": ["The moments are spins alone, and a site's is that within a sphere whose radius is about 0.4 of its atom's shortest bond.", "A label such as Fe1 counts that element's sites, in the structure's order.", "Moments that are too large can reverse the polarisation's sign, as they do in iron.", "r²SCAN puts the magnetic metals Cr, Fe and Co too low in energy beside many of their compounds, so one that has been made can seem unstable, most of all where that element is among its competing phases.", "In our tests r²SCAN made most magnetic metals' net moments too large, a few by over half. A weak moment can be several times too large, and even a large one may not be real."], "caution": "Some of these results are doubtful; see the notes after them.", "values": {"magnetic_order": "ferromagnetic", "kind_of_order_is_decided_in_this_method": true, "net_moment_μB_per_formula_unit": 11.31, "magnetisation_T": 0.67, "site_moments_μB": {"La": -0.09, "Fe1": 2.75, "Fe2": 2.39, "Al1": -0.05, "Al2": -0.05, "Al3": -0.05, "Al4": -0.06, "Al5": -0.05}, "spin_polarisation_at_fermi_level_percent": -39, "list_of_orders": [{"order": "parallel spins", "energy_meV_per_magnetic_atom": 0}, {"order": "spins opposed in none of the Fe2–Fe2 pairs at 2.49 Å, none at 2.52 Å, none of the Fe1–Fe2 pairs at 2.53 Å, 2/3 of the Fe2–Fe2 pairs at 4.44 Å and all of the Fe1–Fe2 pairs at 5.05 Å", "energy_meV_per_magnetic_atom": 6.3}, {"order": "spins opposed in none of the Fe2–Fe2 pairs at 2.49 Å, none at 2.52 Å, none of the Fe1–Fe2 pairs at 2.53 Å, 2/3 of the Fe2–Fe2 pairs at 4.44 Å and half of the Fe1–Fe2 pairs at 5.05 Å", "energy_meV_per_magnetic_atom": 16.8}, {"order": "spins opposed in all of the Fe2–Fe2 pairs at 2.49 Å, none at 2.52 Å, half of the Fe1–Fe2 pairs at 2.53 Å, 1/3 of the Fe2–Fe2 pairs at 4.44 Å and all of the Fe1–Fe2 pairs at 5.05 Å", "energy_meV_per_magnetic_atom": 159}]}, "measured": ["Measured on LaFe5Al7 (phase not stated): saturation moment per atom 0.415 μB (iron magnetization per formula unit)."], "structure": {"cell": {"a": 5.012, "b": 8.86, "c": 8.878}, "sites": [["La", "2a", 0, 0, 0], ["Fe", "2b", 0, 0.5, 0.2647], ["Fe", "8e", 0.2485, 0.2511, 0.2555], ["Al", "2a", 0, 0, 0.3482], ["Al", "2a", 0, 0, 0.6602], ["Al", "2b", 0, 0.5, 0.7352], ["Al", "4d", 0, 0.281, 0.5014], ["Al", "4d", 0, 0.348, 0.011]], "relaxed_in": "r²SCAN", "starting_structure": "a guess, made by putting other elements into another crystal's structure, and relaxing or resizing it with learned potentials"}, "ground_state": {"method": "r²SCAN", "program": "dft", "energy_above_hull_meV_per_atom": 19}, "notes_on_the_results": {"notes": ["By their coarse meshes of k-points, the list's energies can be several meV off.", "The polarisation is averaged over about 0.1 eV, and is negative since it favours the minority spin.", "This is the lowest state found from 19 collinear starts. The list's distances and energies, per Fe, are from rougher runs with fewer k-points, on the structure relaxed from parallel spins. With the two compared states relaxed and with the full k-points, the best other state lies 5.1 meV per Fe higher. The list leaves out further states, from +40 up."]}}